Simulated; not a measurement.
{"property": "capture of carriers at a defect's level", "host": "β-Ga₂O₃", "formula": "Ga2O3", "space_group": "C2/m", "defect": "C on a site of O next to Zn on a site of Ga", "symbol": "C_O–Zn_Ga", "level": "(+1/0)", "lies_on": "site 1 of Ga's 2 kinds (4 O at a mean 1.84 Å in the crystal) and site 3 of O's 3 kinds (3 Ga at a mean 1.87 Å in the crystal)", "series": ["Capture at the levels of C_O–Zn_Ga in β-Ga₂O₃", "Capture at the (+1/0) level of C_O in β-Ga₂O₃, alone and with a neighbouring defect", "Capture at the (+1/0) level of Zn_Ga in β-Ga₂O₃, alone and with a neighbouring defect"], "method": "Every value is calculated by DFT, and not measured, in our plane-wave PAW DFT code. Each is under its method's name: the screened hybrid HSE06; DD-r²SCAN, which is r²SCAN with a share of 1/ε∞ = 0.265 of unscreened exact exchange; the middle-range hybrid HISS; or plain r²SCAN, whose gap is too narrow. The cell has 170 sites, on r²SCAN's lattice, with one mean-value k-point and smooth cutoffs centred on 510 eV (HSE06 and HISS) and 540 eV (DD-r²SCAN and r²SCAN). Each charge's start came from a search of many sites, shapes and spins in r²SCAN and HSE06, on an earlier build. HSE06 relaxed those starts. To find two states that a downhill path joins, one charge's structure is then given the other charge and relaxed. Each method relaxed both states at those spins, and followed each along the line through the minima, with closed shells kept unpolarised. Lower electronic states were searched for at both minima's structures, and not at the other points. The points take a looser SCF tolerance than the default, which moved a test's energy by under 0.2 meV. Where the carrier leaves its orbital on the defect, the difference of the two curves is extended as a straight line. Levels have Kumagai and Oba's correction (Phys. Rev. B 89, 195205), and count from that method's own band edges. The ions beyond the cell are added, as a second vibration that a point charge displaces, to the relaxation energies, Huang–Rhys factors, light, barriers and cross-sections. Cross-sections follow Alkauskas, Yan and Van de Walle (Phys. Rev. B 90, 075202), on each method's anharmonic curves. All take HSE06's electron–phonon coupling with the bands within 26 meV of the edge, uncorrected for the cell's charge, and a point charge's Sommerfeld factor at HSE06's harmonic mean mass. That analysis is by our own code. There is no spin–orbit coupling, dispersion term, vibrational entropy or narrowing of the gap by vibrations.", "lab_check": {"result": "This kind missed most of the marks that were set before it was compared with measurements. Only its levels passed. The figures are HSE06's, mostly for Si, Ge and GaN, and no gate oxide or silicon nitride was checked.", "levels": "Passed in HSE06 and DD-r²SCAN, and missed in the other two. 55 of 57 were found, and missed by 0.13 eV on average (10% of the gap), and by up to 0.67. DD-r²SCAN's missed by 0.13, HISS's by 0.18 and r²SCAN's by 0.28. Differences within a host missed by 0.14 eV, which is 90% of their mean size, though those over 0.2 eV had the right sign in 93% of pairs. The only three in oxides (Ga₂O₃ and ZnO) were all about 0.4 eV too shallow (34 to 71% of their depth). HSE06's gaps of GaN and AlN are 8% too narrow, and the other hybrids' 5 to 16% too wide. Oxides' gaps may be further off.", "relaxation_energies": "Missed. 20 were too large by 0.17 eV on average (53% of the measured mean), as an offset and not a factor, and the other hybrids' were larger still. In GaN about 0.07 eV of that comes from how the measured ones are defined. Changes within a host were good to 28%, and those over 0.1 eV had the right sign in 96% of pairs. Ten phonon energies were 37% too low, largely as they leave out the ions beyond the cell.", "light": "Missed. All 16 energies were too low, by 0.45 eV on average (17%; DD-r²SCAN's missed by 12% and HISS's by 11%) and by up to 1.3 in ZnO, though changes over 0.2 eV within a host all had the right sign. Ten widths in GaN were within 11% on average, but their order was unreliable.", "cross_sections": "Missed badly. 30 of 44 got a value. The 16 that release under three times their relaxation energy were off by a median factor of 10, and by up to 10⁵. The other 14 were off by a median factor of about 6,000, and by up to 10¹⁰ or more, nearly all too low, as were all 7 at attractive centres.", "barriers": "Missed. The cross-sections' own had a value for only 11, which missed by 0.02 eV on average, or as much as their size. Of the 16 classical barriers on the curves, 8 were under 0.1 eV, and the rest were 0.12 to 2.3 eV. So a high barrier or a small cross-section here doesn't show that the real capture is slow."}, "known_error": "A random sample, of 69 levels of 25 defects, was repeated in HSE06 in a cell about twice as large, at one k-point. In gaps over 2 eV the levels moved by 0.3% of the gap on average, the relaxation energies by 1.5% of their mean and the barriers by 5% of theirs. In narrower gaps those were 1.3%, 7% and 27%, the last mostly in a few cases. Cross-sections typically moved under twofold, but at worst by over 10⁵ (in Ge). By the later, fuller set of those repeats, about one in nine distances between the minima, and one in seven Huang–Rhys factors, moved by 10% or more. Searching 26 crossings in all coordinates changed their barriers by about 20% of their mean, and lowered 5 by over 0.1 eV. In a small cell, VASP's HSE06 repeated 172 sums of the two relaxation energies to 0.3% of their mean in the wider gaps, and to 0.5% in the narrower. In one more it ended in another electronic state, and was 55% higher. A barrier that rests on an extended curve is rough. Searching 61 defects again, with three times the random moves, found a lower state at 7 of their 183 stable charges (4%).", "definitions": "Q is the mass-weighted distance along the straight line from the higher charge's minimum (x = 0) to the lower's (x = 1). A charge's relaxation energy is its energy at the other's structure above its own minimum. Its phonon energy is from the cell's curvature along Q about that minimum, and its Huang–Rhys factor counts the phonons in its relaxation. A barrier on the curves is the least classical energy at which the two states meet, with the carrier at its band's edge. Tunnelling or a crossing off the line can make a real activation energy far lower, and a repulsive centre's field adds to it. Marcus's is (released − λ)²/4λ, for the mean relaxation energy λ, where the two are within twofold. A capture is inverted if it releases more than the final charge's relaxation energy. Light's energies are vertical ones, between the level and that band's edge. They're given where they lie in the gap and both charges keep the carrier on the defect, and don't show that it glows. A width is at half height, for a Gaussian. It takes one vibration along the line for all those in the cell, and so is narrower than they would give wherever soft and stiff ones both take part. A cross-section is for direct capture by many phonons alone, into one final structure, and is the coefficient over √(3kT/m), with the density-of-states mass. It leaves out capture through excited or hydrogen-like states, other vibrations, Auger capture and light, so a real one can be far larger. The carrier is taken to be in its band, though many oxides trap holes by themselves. A host's atom between the sites, with an empty site beside it, has sometimes just swung aside by about 1 Å, with its bonds whole. A small v is a vacancy.", "notes_with_values_in_HSE06_unless_they_name_another_method": ["In this host HSE06 traps a hole with no defect, about 0.24 eV from its band's edge. So a defect binds one only by as much as its level is deeper than that.", "Some of these results are doubtful; see the notes after them."], "band_gap_eV": {"HSE06": 4.21, "DD-r²SCAN": 5.54, "HISS": 5.39, "r²SCAN": 3.02}, "level_above_valence_band_eV": {"HSE06": 2.54, "DD-r²SCAN": 3.06, "HISS": 3.14, "r²SCAN": 1.43}, "distance_between_the_minima_u½Å": {"HSE06": 6.19, "DD-r²SCAN": 6.11, "HISS": 6.13, "r²SCAN": 6.17}, "longest_move_of_an_atom_Å": {"HSE06": 0.77, "DD-r²SCAN": 0.76, "HISS": 0.76, "r²SCAN": 0.78}, "part_of_each_relaxation_energy_from_ions_beyond_the_cell_eV": 0.3, "states": [{"charge": 1, "net_spin_μB": 0, "structure_in_HSE06": "One C lies between the sites, with 2 O at 1.47 to 1.50 Å and 2 Ga at 1.96 to 2.04 Å. One Zn lies 0.31 Å from a 4-fold site of Ga, with 3 O at 1.83 to 1.90 Å. A 3-fold site of O is empty, 1.30 Å from the C and 2.14 Å from the Zn. Those two atoms are 3.19 Å apart.", "relaxation_energy_eV": {"HSE06": 1.84, "DD-r²SCAN": 1.87, "HISS": 2.05, "r²SCAN": 1.36}, "phonon_energy_meV": {"HSE06": 51, "DD-r²SCAN": 50, "HISS": 54, "r²SCAN": 45}, "Huang_Rhys_factor": {"HSE06": 34.0, "DD-r²SCAN": 35.0, "HISS": 36.0, "r²SCAN": 27.0}}, {"charge": 0, "net_spin_μB": 1, "structure_in_HSE06": "One C lies 0.73 Å from a 3-fold site of O, with 1 O at 1.45 Å, 2 Ga at 1.99 to 2.00 Å and 1 Zn at 2.16 Å. One Zn lies on a 4-fold site of Ga, with 3 O at 1.88 to 1.95 Å and 1 C at 2.16 Å. Those two atoms are 2.16 Å apart.", "relaxation_is_a_rough_one_from_an_extended_curve_in": "HSE06, DD-r²SCAN, HISS and r²SCAN", "relaxation_energy_eV": {"HSE06": 3.8, "DD-r²SCAN": 4.51, "HISS": 4.61, "r²SCAN": 3.98}, "phonon_energy_meV": {"HSE06": 40, "DD-r²SCAN": 41, "HISS": 41, "r²SCAN": 40}, "Huang_Rhys_factor": {"HSE06": 91.0, "DD-r²SCAN": 110.0, "HISS": 110.0, "r²SCAN": 96.0}}], "electron_capture": {"reaction": "C_O–Zn_Ga(+1) + e⁻ → C_O–Zn_Ga(0)", "centre": "attractive", "energy_released_eV": {"HSE06": 1.67, "DD-r²SCAN": 2.48, "HISS": 2.25, "r²SCAN": 1.59}, "barrier_rests_on_an_extended_curve_in": "DD-r²SCAN and r²SCAN", "absorbed_light_that_frees_the_carrier_eV": {"HSE06": 3.51, "DD-r²SCAN": 4.36, "HISS": 4.29, "r²SCAN": 2.96}, "doubts_on_the_cross_section": "An attractive centre often captures much faster through its hydrogen-like states.", "direct_multiphonon_cross_section_at_300_K_cm²": {"HSE06": 1.6e-23, "DD-r²SCAN": 2.6e-20, "HISS": 1.9e-22, "r²SCAN": 4.4e-22}, "its_range_among_the_hybrids_in_decades": 3.2, "in_HSE06": {"coupling_eV_per_u½Å": 0.0092, "coupling_taken_at": "C_O–Zn_Ga(0)", "Sommerfeld_factor_at_300_K": 7.7, "coefficient_at_300_K_cm³_per_s": 3.6e-16, "cross_section_cm²": {"150 K": "under 1e-24", "450 K": 6e-21}, "its_activation_energy_near_300_K_eV": 0.45}}, "hole_capture": {"reaction": "C_O–Zn_Ga(0) + h⁺ → C_O–Zn_Ga(+1)", "centre": "neutral", "energy_released_eV": {"HSE06": 2.54, "DD-r²SCAN": 3.06, "HISS": 3.14, "r²SCAN": 1.43}, "barrier_on_the_curves_eV": {"DD-r²SCAN": "not found, as the level stops moving", "r²SCAN": 0.0}, "emitted_light_eV": {"HSE06": 0.7, "DD-r²SCAN": 1.18, "HISS": 1.1, "r²SCAN": 0.06}, "its_width_at_0_K_eV": {"HSE06": 0.41, "DD-r²SCAN": 0.42, "HISS": 0.43}, "doubts_on_the_cross_section": "In HSE06 and HISS the curves cross close to the minimum at which the coupling was taken, where a coupling that is linear in the move vanishes, so the cross-section may be off tenfold or more, mostly by being too small.", "direct_multiphonon_cross_section_at_300_K_cm²": {"HSE06": 5.4e-18, "HISS": 3.8e-20}, "its_range_among_the_hybrids_in_decades": 2.2, "in_HSE06": {"coupling_eV_per_u½Å": 0.033, "coupling_taken_at": "C_O–Zn_Ga(0)", "Sommerfeld_factor_at_300_K": 1.0, "coefficient_at_300_K_cm³_per_s": 3.3e-11, "cross_section_cm²": {"150 K": 4e-18, "450 K": 9.5e-18}, "its_activation_energy_near_300_K_eV": 0.03}}, "agreement_between_methods": {"the_level_lies": {"in the gap's upper half": "HSE06, DD-r²SCAN and HISS", "in the gap's lower half": "r²SCAN"}, "the_lower_barrier_on_the_curves_is": {"the hole's": "HSE06 and r²SCAN", "the electron's": "HISS"}, "the_electron's_capture_is": {"not inverted": "HSE06, DD-r²SCAN, HISS and r²SCAN"}, "the_hole's_capture_is": {"inverted": "HSE06, DD-r²SCAN, HISS and r²SCAN"}, "range_of_λ_among_the_hybrids_as_percent_of_its_mean": 16}, "atoms_in_HSE06": {"orbital_that_takes_the_carrier": "By Löwdin's projections at x = 0.43 and one k-point, which can make like atoms differ, it has 50% on C1 (mostly p), 16% on O2 (mostly p) and 8% on Zn1 (mostly s), and 1% on the half of the atoms that is furthest from the defect.", "bonds_and_near_distances_that_change_most_Å_from_+1_to_0": ["O2–C1 1.498 → 2.640", "C1–Zn1 3.187 → 2.156", "Ga5–O2 2.470 → 1.942", "Ga2–O2 2.438 → 2.267", "Ga4–O1 2.499 → 2.341", "Ga2–O6 1.833 → 1.918"], "columns": "atom | place at x = 0, in Å from the defect's middle | move to x = 1, in Å | moments at x = 0 and 1, in μB | Bader charges likewise", "nearest_atoms": ["C1 | 0.73 0.97 0.81 | -0.47 -0.52 -0.31 | 0.00 0.53 | 0.11 -0.40", "Zn1 | -0.97 -1.35 -0.57 | 0.18 0.20 0.05 | 0.00 0.13 | 1.31 1.27", "O1 | 0.07 0.44 2.01 | -0.16 -0.05 -0.11 | 0.00 0.08 | -1.23 -1.24", "O2 | 1.62 2.00 1.43 | 0.46 0.03 0.13 | 0.00 0.03 | -1.20 -1.34", "Ga1 | -0.64 1.92 -0.37 | -0.14 -0.07 -0.09 | 0.00 0.05 | 1.77 1.80", "O3 | -1.18 -1.13 -2.38 | -0.04 0.00 0.02 | 0.00 0.01 | -1.32 -1.32", "O4 | -2.15 -1.07 0.86 | -0.04 -0.04 -0.02 | 0.00 0.03 | -1.32 -1.32", "O5 | 0.30 -2.72 -0.22 | 0.01 0.02 0.00 | 0.00 0.02 | -1.32 -1.32", "Ga2 | 2.31 0.21 -0.08 | -0.10 0.11 0.16 | 0.00 0.03 | 1.84 1.88", "Ga3 | 0.54 2.06 2.97 | 0.19 -0.07 -0.20 | 0.00 0.02 | 1.97 1.97", "O6 | 2.55 -1.26 -1.14 | -0.01 0.08 0.07 | 0.00 0.00 | -1.33 -1.34", "Ga4 | -2.43 0.39 2.14 | 0.01 -0.02 -0.01 | 0.00 0.00 | 2.02 2.02", "Ga5 | 3.97 1.87 2.17 | -0.06 0.04 0.03 | 0.00 0.00 | 2.03 2.05"]}, "curves_in_HSE06": {"columns": "x | Q in u½Å | the cell's energy in eV above its own minimum, of C_O–Zn_Ga(+1) | of C_O–Zn_Ga(0). Brackets mark a point that the curve leaves out, as one charge's electrons are changing their state there or before it, and a dash one that wasn't obtained.", "points": ["-0.34 | -2.11 | 2.676 | (4.745)", "-0.27 | -1.70 | 1.456 | (3.528)", "-0.20 | -1.23 | 0.621 | (2.696)", "-0.16 | -0.97 | 0.347 | (2.423)", "0.00 | 0.00 | 0.000 | (2.080)", "0.14 | 0.88 | 0.142 | (2.224)", "0.29 | 1.77 | 0.407 | 2.356", "0.43 | 2.65 | 0.669 | 1.675", "0.57 | 3.54 | 0.889 | 1.018", "0.71 | 4.42 | 1.078 | 0.489", "0.86 | 5.30 | 1.276 | 0.133", "1.00 | 6.19 | 1.541 | 0.000", "1.15 | 7.12 | 1.990 | 0.179", "1.27 | 7.85 | 2.573 | 0.638", "1.38 | 8.56 | 3.435 | 1.449", "1.49 | 9.22 | 4.640 | 2.662"]}, "host_crystal": {"primitive_cell_Å": ["0.0000 3.0398 0.0000", "-1.3888 0.0000 5.6410", "6.1283 -1.5199 0.0022"], "supercell_matrix": [[-2, -2, -1], [-4, 1, 0], [1, -1, -2]], "nearest_image_Å": 12.6, "means_over_directions_in_r²SCAN": {"optical_permittivity": 3.78, "static_permittivity": 11.0, "mean_longitudinal_optical_phonon_meV": 80}, "masses_of_one_band_and_valley_in_HSE06": {"electron": {"density_of_states": 0.27, "harmonic_mean": 0.27}, "hole": {"density_of_states": 3.7, "harmonic_mean": 3.6}}}, "notes_on_the_results": {"notes_with_values_in_HSE06_unless_they_name_another_method": ["In C_O–Zn_Ga(+1), C has left its site.", "C_O–Zn_Ga(+1) is never the lowest charge (a negative U), by at least 0.40 eV: +3 and 0 are equal at 2.94 eV from the valence band's edge.", "At the other charge's structure C_O–Zn_Ga(+1) has a lower electronic state than the one whose values are given: by 0.10 eV in HSE06 (net spin 0 μB), 0.22 eV in DD-r²SCAN (net spin 2 μB), 0.13 eV in HISS (net spin 0 μB) and 0.12 eV in r²SCAN (net spin 0 μB).", "When the lowest C_O–Zn_Ga(+1) was given an electron, a carrier stayed spread over the cell as it relaxed.", "In HSE06, DD-r²SCAN, HISS and r²SCAN an atom moves by over 0.6 Å, so one straight vibration describes the change only roughly.", "In DD-r²SCAN the level stops moving along the line before it reaches the valence band. An excited state, which an extended curve may follow, or other motions could still take it there, so this doesn't show that holes are captured slowly."]}, "run_times": ["HSE06 relaxation and search for lower electronic states in our DFT code, 4 runs (170 atoms): 22 to 33 s each on one H100.", "HSE06 in our DFT code: both charges' relaxations, the points of both curves, and the searches for lower electronic states (170 atoms): 260 s on one H100.", "HSE06 relaxation of the perfect supercell, and band edges in the primitive cell, in our DFT code (170 atoms): 19 s on one H200.", "HSE06 electron–phonon couplings with the band edges in our DFT code (170 atoms): 117 s on one H100.", "DD-r²SCAN in our DFT code: both charges' relaxations, the points of both curves, and the searches for lower electronic states (170 atoms): 407 s on one H100.", "DD-r²SCAN relaxation of the perfect supercell, and band edges in the primitive cell, in our DFT code (170 atoms): 17 s on one H200.", "HISS in our DFT code: both charges' relaxations, the points of both curves, and the searches for lower electronic states (170 atoms): 342 s on one H100.", "HISS relaxation of the perfect supercell, and band edges in the primitive cell, in our DFT code (170 atoms): 51 s on one H200.", "r²SCAN in our DFT code: both charges' relaxations, the points of both curves, and the searches for lower electronic states (170 atoms): 1,512 s on 32 vCPUs (AMD EPYC 9755).", "r²SCAN relaxation of the perfect supercell, and band edges in the primitive cell, in our DFT code (170 atoms): 20 s on 32 vCPUs (AMD EPYC)."]}